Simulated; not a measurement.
{"material": "amorphous Y₀.₇Nb₀.₃O₁.₈ on 4H-SiC", "family": "amorphous insulators on GaN and silicon carbide", "design": {"channel": "4H-SiC", "host": "Y", "guest": "Nb", "share": 0.3, "nitrogen": 0}, "what": "one cell of amorphous Y₀.₇Nb₀.₃O₁.₈", "formula": "Nb11Y25O65", "method": "Quenched from the melt with the learned potential PET-MAD, which also gave the vibrations, and relaxed with its cell in r²SCAN (our DFT code). The gap with vibrations is from one snapshot, so its difference from the gap at rest is noisy. A gap is at Γ. It passes over one filled level for every 20 anions, and up to as many empty ones that are spread over fewer than ten atoms. The optical permittivity is from r²SCAN in VASP.", "check_against_measurements": {"summary": "Barriers for holes were compared with 18 photoemission values from three groups, mostly of simple oxides on GaN. A change of insulator within one group's values was 0.63 eV off, against 1.03 eV for predicting no change, but among the metal oxides alone it was hardly better than predicting no change. Barriers for electrons failed the same check (1.6 eV off, no better than no change), and oxynitrides, the interface's own dipole and the other properties are unchecked.", "properties": {"barrier for holes": {"bar": "missed, with an error in a change of 0.63 eV, where 0.5 was allowed and predicting no change gives 1.03", "least_change_taken_as_resolved": "0.65 eV"}}, "failed": {"barrier for electrons": "an error in a change of 1.63 eV, against a bar of 0.50 and 1.60 for predicting no change"}}, "known_limit": "Against 12 measured cases on GaN and SiC, ten of this method's conduction edges were within about 0.8 eV, as often high as low. MgO's was about 3 eV too low, and that of an oxide of Al and Ti 1.5 eV too high. So a change in the barrier for electrons between insulators was no better than predicting none.", "caveats": ["By our own rule, a cell is partly crystallised if its cations' strongest Bragg peak is over half a perfect crystal's. Glassy ones have 0.15 to 0.4 of it, and some lie between.", "The hybrid's gaps of these glasses can miss those of real films by about 2 eV either way. Silica's is 9.9 eV against a measured 8.9 (Afanas'ev and Stesmans, 2000), and MgO's barriers on GaN are 2.3 eV for holes and 0.1 for electrons, against a measured 1.2 and 2.8 (Supardan and colleagues, 2019)."], "quench_ps": 13.8, "partly_crystallised": false, "density_g_cm3": 4.973, "optical_permittivity_zz": 4.171, "gap_ev": {"r2scan": 3.778, "hse06": 4.834, "dielectric_dependent_pbe0": 5.51, "dielectric_dependent_pbe0_with_vibrations": 5.569}, "cations": {"Nb": {"anions_around": 5.818, "median_bond_angstrom": 1.961}, "Y": {"anions_around": 6.6, "median_bond_angstrom": 2.314}}, "largest_force_left_ev_angstrom": 0.036, "structure_from_learned_potential": {"lattice_angstrom": [[11.279, 0.0, 0.0], [0.0, 11.279, 0.0], [0.0, 0.0, 11.279]], "sites_fractional": [["Nb", 0.2195, 0.5766, 0.8857], ["Nb", 0.6692, 0.5096, 0.7574], ["O", 0.4958, 0.9017, 0.975], ["Y", 0.2738, 0.4235, 0.1168], ["Y", 0.9594, 0.436, 0.9851], ["O", 0.4657, 0.3681, 0.373], ["O", 0.9007, 0.2396, 0.9338], ["Y", 0.4778, 0.3379, 0.9014], ["O", 0.0217, 0.8423, 0.9928], ["O", 0.7106, 0.3261, 0.397], ["Nb", 0.2502, 0.6622, 0.6134], ["O", 0.5133, 0.1722, 0.5036], ["O", 0.2877, 0.9492, 0.7296], ["Y", 0.0693, 0.1375, 0.952], ["Y", 0.948, 0.5927, 0.7157], ["Y", 0.5169, 0.7066, 0.9912], ["Y", 0.6198, 0.9898, 0.8615], ["O", 0.505, 0.6848, 0.1714], ["O", 0.7231, 0.0986, 0.6996], ["O", 0.1774, 0.8237, 0.5866], ["Nb", 0.3254, 0.1122, 0.7887], ["O", 0.2765, 0.8843, 0.3992], ["O", 0.2155, 0.3368, 0.2791], ["O", 0.1661, 0.1861, 0.7741], ["O", 0.0588, 0.6507, 0.3238], ["O", 0.0959, 0.5956, 0.565], ["O", 0.9369, 0.2579, 0.6176], ["O", 0.4638, 0.3812, 0.0932], ["Nb", 0.8977, 0.5778, 0.2762], ["O", 0.1566, 0.0773, 0.14], ["Y", 0.066, 0.1213, 0.5705], ["Y", 0.2079, 0.3633, 0.7073], ["O", 0.9742, 0.4417, 0.2017], ["Y", 0.6774, 0.7426, 0.2534], ["Y", 0.6021, 0.3892, 0.2297], ["O", 0.9276, 0.2046, 0.3876], ["O", 0.0417, 0.8983, 0.2866], ["O", 0.9499, 0.9708, 0.5036], ["O", 0.7347, 0.5443, 0.2559], ["Y", 0.8639, 0.0186, 0.3312], ["Y", 0.5666, 0.0586, 0.3162], ["O", 0.1463, 0.1127, 0.3741], ["O", 0.6481, 0.19, 0.1928], ["O", 0.2202, 0.0149, 0.9189], ["Y", 0.116, 0.7202, 0.1443], ["O", 0.002, 0.0236, 0.7484], ["O", 0.5516, 0.7232, 0.3978], ["O", 0.3932, 0.7669, 0.6272], ["O", 0.3766, 0.267, 0.7328], ["O", 0.8424, 0.7139, 0.3829], ["Y", 0.3227, 0.2285, 0.4074], ["O", 0.3005, 0.5412, 0.7173], ["Y", 0.3762, 0.7155, 0.3076], ["Y", 0.0534, 0.2452, 0.2301], ["O", 0.7112, 0.0481, 0.4628], ["O", 0.1067, 0.3027, 0.0465], ["Y", 0.8022, 0.263, 0.7669], ["O", 0.4057, 0.1504, 0.9343], ["O", 0.7086, 0.7508, 0.048], ["Nb", 0.5993, 0.0498, 0.5894], ["O", 0.8994, 0.1272, 0.1504], ["O", 0.3002, 0.4275, 0.9127], ["O", 0.2774, 0.0864, 0.5597], ["O", 0.4869, 0.9446, 0.4934], ["O", 0.3059, 0.6076, 0.4663], ["O", 0.7433, 0.6458, 0.693], ["O", 0.7013, 0.9375, 0.2544], ["Nb", 0.8567, 0.3344, 0.4781], ["Y", 0.5813, 0.7228, 0.5805], ["Y", 0.1608, 0.4947, 0.3928], ["O", 0.145, 0.6885, 0.7794], ["O", 0.6755, 0.1575, 0.9408], ["O", 0.6141, 0.3386, 0.7585], ["O", 0.5706, 0.5434, 0.8863], ["O", 0.5524, 0.5334, 0.6274], ["O", 0.2577, 0.5839, 0.2257], ["O", 0.9041, 0.6427, 0.9018], ["O", 0.3211, 0.6839, 0.9548], ["O", 0.2645, 0.8539, 0.1715], ["O", 0.8202, 0.4522, 0.8235], ["Y", 0.3523, 0.0026, 0.0594], ["Nb", 0.8621, 0.7756, 0.9797], ["Nb", 0.3292, 0.926, 0.5602], ["Y", 0.0113, 0.779, 0.4704], ["O", 0.7642, 0.3663, 0.0826], ["O", 0.1937, 0.3308, 0.5202], ["O", 0.0721, 0.4637, 0.8126], ["O", 0.7989, 0.8933, 0.8738], ["O", 0.378, 0.0698, 0.2556], ["O", 0.4863, 0.0559, 0.7256], ["Y", 0.569, 0.3623, 0.5373], ["Nb", 0.7687, 0.2058, 0.0714], ["O", 0.9419, 0.4654, 0.4275], ["Nb", 0.1862, 0.9809, 0.2757], ["O", 0.953, 0.7767, 0.6618], ["Y", 0.8476, 0.9302, 0.6751], ["Y", 0.1181, 0.8788, 0.8013], ["O", 0.6466, 0.8907, 0.6642], ["O", 0.9138, 0.6833, 0.1419], ["O", 0.1224, 0.5611, 0.0237], ["O", 0.761, 0.4022, 0.6046]]}, "structure_after_r2scan": {"lattice_angstrom": [[11.111, 0.12, 0.011], [0.12, 11.324, 0.181], [0.011, 0.181, 11.375]], "sites_fractional": [["Nb", 0.2128, 0.5728, 0.8849], ["Nb", 0.6606, 0.5119, 0.7552], ["O", 0.4923, 0.8996, 0.9735], ["Y", 0.2758, 0.4238, 0.1182], ["Y", 0.9545, 0.4352, 0.9851], ["O", 0.4625, 0.373, 0.3726], ["O", 0.8986, 0.2387, 0.9335], ["Y", 0.4773, 0.332, 0.9035], ["O", 0.0283, 0.8364, 0.9905], ["O", 0.7101, 0.3287, 0.4011], ["Nb", 0.248, 0.6607, 0.6143], ["O", 0.512, 0.1749, 0.5056], ["O", 0.3012, 0.9458, 0.7367], ["Y", 0.0709, 0.1395, 0.9639], ["Y", 0.9416, 0.592, 0.7127], ["Y", 0.5091, 0.7048, 0.9905], ["Y", 0.6261, 0.9836, 0.8654], ["O", 0.5076, 0.678, 0.1702], ["O", 0.7286, 0.1018, 0.6969], ["O", 0.1746, 0.8246, 0.5929], ["Nb", 0.3236, 0.1114, 0.793], ["O", 0.2749, 0.883, 0.4041], ["O", 0.2151, 0.3371, 0.2806], ["O", 0.1626, 0.1869, 0.7811], ["O", 0.0611, 0.6492, 0.3181], ["O", 0.0967, 0.5928, 0.5633], ["O", 0.9413, 0.2601, 0.6185], ["O", 0.4668, 0.3763, 0.0934], ["Nb", 0.8991, 0.5763, 0.2748], ["O", 0.1608, 0.0794, 0.1413], ["Y", 0.0642, 0.1164, 0.5652], ["Y", 0.2017, 0.3622, 0.7062], ["O", 0.9687, 0.4406, 0.1976], ["Y", 0.6802, 0.7453, 0.2453], ["Y", 0.6029, 0.3905, 0.2304], ["O", 0.929, 0.2059, 0.3918], ["O", 0.0404, 0.9027, 0.2853], ["O", 0.9531, 0.9698, 0.4977], ["O", 0.7344, 0.5448, 0.2531], ["Y", 0.8637, 0.0237, 0.3303], ["Y", 0.5683, 0.0509, 0.3217], ["O", 0.1502, 0.112, 0.3724], ["O", 0.6543, 0.1893, 0.202], ["O", 0.2211, 0.0125, 0.9223], ["Y", 0.1218, 0.7175, 0.1386], ["O", 0.0132, 0.0118, 0.7342], ["O", 0.5525, 0.7448, 0.3904], ["O", 0.394, 0.7626, 0.6289], ["O", 0.3729, 0.2678, 0.7359], ["O", 0.8402, 0.7094, 0.3778], ["Y", 0.3237, 0.227, 0.4111], ["O", 0.2977, 0.5378, 0.7194], ["Y", 0.3777, 0.717, 0.3053], ["Y", 0.0539, 0.2481, 0.2324], ["O", 0.711, 0.0401, 0.4661], ["O", 0.1055, 0.3037, 0.0485], ["Y", 0.8026, 0.2656, 0.7654], ["O", 0.3992, 0.1513, 0.9381], ["O", 0.7045, 0.7586, 0.0385], ["Nb", 0.5992, 0.0536, 0.5964], ["O", 0.9038, 0.13, 0.1498], ["O", 0.3013, 0.4281, 0.917], ["O", 0.2732, 0.0843, 0.5656], ["O", 0.4848, 0.9475, 0.5052], ["O", 0.3075, 0.614, 0.4665], ["O", 0.7355, 0.6484, 0.695], ["O", 0.7061, 0.9389, 0.2501], ["Nb", 0.8591, 0.3371, 0.4795], ["Y", 0.5854, 0.7321, 0.574], ["Y", 0.1701, 0.4957, 0.3936], ["O", 0.1376, 0.6868, 0.7744], ["O", 0.6708, 0.1536, 0.9468], ["O", 0.6109, 0.3412, 0.7563], ["O", 0.5619, 0.5455, 0.8831], ["O", 0.5513, 0.5397, 0.6188], ["O", 0.2635, 0.5822, 0.2241], ["O", 0.903, 0.6426, 0.8985], ["O", 0.3074, 0.6861, 0.9544], ["O", 0.2676, 0.8515, 0.1761], ["O", 0.8156, 0.4526, 0.8214], ["Y", 0.3549, 0.0026, 0.0643], ["Nb", 0.865, 0.7731, 0.9782], ["Nb", 0.326, 0.9223, 0.566], ["Y", 0.0099, 0.7768, 0.4625], ["O", 0.7584, 0.3661, 0.077], ["O", 0.2001, 0.3321, 0.5203], ["O", 0.0708, 0.4647, 0.8164], ["O", 0.8117, 0.8963, 0.8694], ["O", 0.3808, 0.0613, 0.2575], ["O", 0.4932, 0.0662, 0.7344], ["Y", 0.5665, 0.3674, 0.5366], ["Nb", 0.7661, 0.2057, 0.0719], ["O", 0.9472, 0.4647, 0.4236], ["Nb", 0.1888, 0.9794, 0.2785], ["O", 0.9351, 0.7663, 0.6381], ["Y", 0.8517, 0.9296, 0.6683], ["Y", 0.1301, 0.8778, 0.8109], ["O", 0.6457, 0.8928, 0.672], ["O", 0.9116, 0.6869, 0.1394], ["O", 0.1181, 0.5568, 0.0254], ["O", 0.7625, 0.406, 0.603]]}, "run_times": ["r²SCAN and HSE06 on the channel's crystal in our DFT code (8 atoms): 8 s on 16 vCPUs (Intel Xeon).", "melt, quench and vibrations of the glass with PET-MAD, 6 runs (101 atoms): 1,978 to 2,831 s each on 4 vCPUs (AMD EPYC).", "r²SCAN relaxation of the glass in our DFT code, 6 runs (101 atoms): 98 to 548 s each on 16 vCPUs (AMD EPYC, Intel Xeon).", "levels of the glass in our DFT code, once with HSE06 and twice with dielectric-dependent PBE0, 6 runs (101 atoms): 215 to 420 s each on 16 vCPUs (AMD EPYC, Intel Xeon).", "melt and quench of the insulator on the channel with PET-MAD, 10 runs (275 atoms): 1,303 to 2,645 s each on 16 vCPUs (AMD EPYC).", "r²SCAN relaxation of the stack in our DFT code, 10 runs (371 atoms): 199 to 334 s each on 16 vCPUs (AMD EPYC, Intel Xeon)."]}